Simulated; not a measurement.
{"formula": "C7H3NO4Pb", "space_group": "P2_1/c", "property": "band gap", "method": {"name": "HSE06, without phonons or spin–orbit coupling, but for the values that name the coupling", "program": "dft", "known_error": "In our tests on 150 semiconductors to which it gave 1 to 4 eV, HSE06 missed the measured gap by 0.3 eV on average, and was up to about 1 eV too narrow in ionic ones."}, "notes": ["The change that spin–orbit coupling makes to the gap is from HSE06 made self-consistent with it.", "Coordinates of k are in the reciprocal axes of the conventional cell."], "values": {"band_gap_eV": 3.9, "gap_type": "direct", "valence_top_at": "zone-boundary point k = (0, 0.5, 0)", "conduction_bottom_at": "zone-boundary point k = (0, 0.5, 0)", "least_direct_gap_eV": 3.9, "band_gap_with_spin_orbit_eV": 3.85, "least_direct_gap_with_spin_orbit_eV": 3.85}, "structure": {"cell": {"a": 9.622, "b": 5.543, "c": 14.976, "beta": 115.32}, "sites": [["Pb", "4e", 0.0026, 0.2465, 0.1159], ["C", "4e", 0.1961, 0.2452, 0.4638], ["C", "4e", 0.2135, 0.5934, 0.7604], ["C", "4e", 0.2863, 0.1281, 0.9164], ["C", "4e", 0.2979, 0.6942, 0.3223], ["C", "4e", 0.42, 0.2256, 0.9176], ["C", "4e", 0.436, 0.6134, 0.3243], ["C", "4e", 0.4987, 0.0996, 0.8739], ["O", "4e", 0.0771, 0.1454, 0.9603], ["O", "4e", 0.0907, 0.5259, 0.7657], ["O", "4e", 0.2394, 0.0422, 0.5007], ["O", "4e", 0.2635, 0.4987, 0.7045], ["N", "4e", 0.2287, 0.5793, 0.3707], ["H", "4e", 0.3938, 0.667, 0.6231], ["H", "4e", 0.4616, 0.1027, 0.4524], ["H", "4e", 0.492, 0.7142, 0.2871]], "relaxed_in": "r²SCAN+rVV10", "starting_structure": "a measured one from the Crystallography Open Database"}, "ground_state": {"method": "r²SCAN+rVV10", "program": "dft", "energy_above_hull_meV_per_atom": 183, "band_gap_eV": 2.91, "band_gap_with_spin_orbit_eV": 2.87, "magnetic_order": "none"}, "run_times": {"this_property": ["HSE06 single point with band energies (64 atoms, 18 k-points, bands at 6 k-points): 53 s on 32 vCPUs (Intel Xeon).", "HSE06 single point with band energies (64 atoms, 9 k-points, bands at 2 k-points): 93 s on 16 vCPUs (Intel Xeon).", "HSE06+SOC single point with band energies (64 atoms, 9 k-points, bands at 2 k-points): 3.3 min on 32 vCPUs (Intel Xeon).", "Together these used 2.6 vCPU-hours."]}}